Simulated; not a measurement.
{"formula": "FeGe", "space_group": "P2_13", "property": "dilute substitutional solute", "of": {"solute": "As"}, "method": {"name": "r²SCAN supercell, relaxed in a fixed cell and corrected for its strain", "program": "dft", "known_error": "In pure non-magnetic metals, plain r²SCAN missed 22 measured heats of solution by 0.13 eV on average and up to 0.5, 32 changes of volume by 0.6 Å³ and up to 3.8, with transition metals' the worst, and 18 bindings with a vacancy by 0.07 eV and up to 0.2, and all three heats at saturation were 0.3 to 0.7 eV too high; no compound was checked; no magnet was checked in this functional."}, "notes": ["One atom of As took the place of one of Ge or Fe in an antiferromagnetic supercell of 64 atoms that repeats every 9.6 Å, and the atoms were relaxed in the fixed cell. Each of two unlike sites was calculated.", "The remaining notes are on the crystal's structure and ground state.", "A real form can lie above another if it is made at high pressure or temperature. DFT can also misrank two forms, as r²SCAN puts rutile above anatase, and hcp Co above bcc.", "r²SCAN puts the magnetic metals Cr, Fe and Co too low in energy beside many of their compounds, so one that has been made can seem unstable, most of all where that element is among its competing phases.", "r²SCAN can give a metal moments that are too large, or that the real one lacks, and can choose the wrong order."], "caution": "The crystal's structure or ground state is in some doubt; see the notes after the results.", "values": {"replaces": "Ge", "heat_of_solution_from_its_element_eV": 0.13, "chemical_potential_of_the_replaced_atom_for_that_heat_from_its_element_eV": 0.0, "heat_of_solution_at_saturation_eV": 0.28, "change_of_volume_Å3_per_solute_atom": 1.1}, "structure": {"cell": {"a": 4.723}, "sites": [["Fe", "4a", 0.1146, 0.1146, 0.1146], ["Ge", "4a", 0.4074, 0.4074, 0.4074]], "relaxed_in": "r²SCAN", "starting_structure": "a measured one from the Crystallography Open Database"}, "ground_state": {"method": "r²SCAN", "program": "dft", "energy_above_hull_meV_per_atom": 164, "magnetic_order": "antiferromagnetic"}, "notes_on_the_results": {"notes": ["Its heat of solution on Ge is 0.13 eV, counted from black As (space group Cmce, not its usual form). By these energies the host lies above a mixture of other phases, and so can't grow in equilibrium. The conditions that those would set stand in for its growth, with a chemical potential, counted from the element at 0 K, of 0.00 eV for Ge. The heat would be 2.47 eV on Fe. At saturation the heat on Ge is 0.28 eV, with chemical potentials, counted from the elements at 0 K, of −0.15 eV for As and 0.00 eV for Ge, in equilibrium with elemental Ge, solid Fe₃Ge from the Materials Project and solid FeAs₂ from the Materials Project. The higher the heat at saturation, the less dissolves. The host lies 164 meV per atom above its competing phases of other formulas, and is taken as level with them for the chemical potentials, which is a convention: setting them by the host and some of those phases could move a heat by many times that much.", "With the As on Ge, relaxing moves the nearest atoms: 7 Fe by 0.02 Å inwards on average; 2 Ge by 0.05 Å outwards. The As ends 0.03 Å off the site, and as nearest neighbours has 7 Fe at 2.39 to 2.68 Å and 2 Ge at 2.85 to 2.87 Å. By the cell's stress and the host's bulk modulus, each atom of As would swell the crystal by 1.1 Å³, or 9% of a mean atom's volume. The As has next to no moment.", "On Fe the As would change the volume by +14.1 Å³, and has 7 Ge at 2.56 to 2.87 Å and 4 Fe at 2.58 to 3.02 Å.", "No site between the atoms was calculated. Each cell was relaxed again after the As had been pushed 0.3 Å off its place, so that no symmetry could hold it. That gained no more than 0.02 eV. A lower form may still have been missed. Zero-point motion and the entropy of vibrations are left out.", "The remaining notes are on the crystal's structure and ground state.", "Another structure of this formula, one from the Materials Project in space group P6/mmm, lies 105 meV per atom below the crystal.", "In its magnetic order, a distortion strains the crystal by up to 1.7% and shifts atoms by up to 0.09 Å, which is averaged out in the structure that is given."]}, "run_times": {"this_property": ["Choice of a supercell: 3 s on 16 vCPUs (AMD EPYC).", "r²SCAN single point (8 atoms, 1,536 k-points, spin-polarised): 47 s on 16 vCPUs (AMD EPYC).", "r²SCAN single point, 2 runs (8 atoms, 1,536 k-points, spin-polarised): 1.9 to 2.6 min each on 4 vCPUs.", "r²SCAN single point (64 atoms, 192 k-points, spin-polarised): 24 s on one H100 GPU.", "r²SCAN single point (64 atoms, 192 k-points, spin-polarised): 12 min on 16 vCPUs (Intel Xeon 6975P-C).", "r²SCAN relaxation in a fixed cell, 5 runs (64 atoms, 3×3×3 k-mesh, spin-polarised): from 3.6 min (5 steps) to 9.3 min (8 steps) on 16 vCPUs, summing to 28 min.", "r²SCAN relaxation in a fixed cell (64 atoms, 3×3×3 k-mesh, spin-polarised, 4 steps): 8 s on one H100 GPU.", "Together these used 11 vCPU-hours and 33 s of an H100.", "Its runs, timed or not, include those on the perfect crystal, but not any shared ones behind its elements' energies and its competing phases."]}}